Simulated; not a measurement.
{"formula": "LiBNH5", "space_group": "Pbca", "property": "Seebeck coefficient against doping and temperature", "of": {"carriers": "electrons"}, "method": {"name": "Boltzmann equation at a constant relaxation time, on r²SCAN's bands with spin–orbit coupling and without rVV10", "program": "The DFT code and BoltzTraP2 26.3.1", "known_error": "In our only tests with gaps over 1 eV in r²SCAN, on three oxides and TiCoSb, whose gaps reach 2.2 eV, it fell short of all 14 measured coefficients, typically by a third. Our checks add no k-points between the lines that a note describes, so a value can occasionally be off by several times what they show, above all where many bands cross near an edge, as in a supercell."}, "notes": ["Each mass is that of one parabolic band with as many electrons and the same conductivity or Seebeck coefficient.", "The values without an axis are for grains of all orientations side by side.", "While one sign of carrier conducts, the coefficient depends on how the relaxation time changes with energy, and not on its length. The second set of values has scattering in proportion to the density of states, which in doped crystals missed measurements by more, nearly always falling short, and sometimes had the wrong sign.", "The highest power factor is sought among the dopings of 10¹⁷ to 10²¹ per cm³ that give the coefficient the carriers' own sign, and leave the Fermi level within 0.5 eV of the gap.", "Doping only moves the Fermi level in the static crystal's bands, which is crude at 10²¹ per cm³. Phonon drag and polarons are left out, and whether the crystal can be so doped or so heated isn't calculated.", "The remaining notes are on the crystal's structure and ground state.", "The gap in r²SCAN+rVV10 is typically 20 to 30% too narrow, by our tests."], "caution": "Some of these results are doubtful; see the notes after them.", "structure": {"cell": {"a": 5.075, "b": 6.856, "c": 13.385}, "sites": [["Li", "8c", 0.0732, 0.0516, 0.1745], ["B", "8c", 0.0441, 0.5986, 0.8503], ["N", "8c", 0.2056, 0.0667, 0.913], ["H", "8c", 0.0412, 0.561, 0.1778], ["H", "8c", 0.0977, 0.6927, 0.7749], ["H", "8c", 0.1295, 0.1962, 0.936], ["H", "8c", 0.141, 0.1832, 0.6072], ["H", "8c", 0.2576, 0.0079, 0.4771]], "relaxed_in": "r²SCAN+rVV10", "starting_structure": "a calculated one from the Materials Project"}, "values": {"net_doping_per_cm3": [1e+18, 1e+19, 1e+20, 1e+21], "seebeck_coefficient_microvolt_per_K": {"300 K": [-427, -234, -81, null], "600 K": [-518, -321, -142, null], "900 K": [-571, -374, -187, null]}, "seebeck_coefficient_with_scattering_by_density_of_states_microvolt_per_K": {"300 K": [-382, -192, -54, null], "600 K": [-470, -274, -103, null], "900 K": [-520, -323, -140, null]}, "seebeck_coefficient_by_axis_microvolt_per_K": {"a": {"300 K": [-426, -234, -80, null], "600 K": [-516, -320, -140, null], "900 K": [-569, -372, -184, null]}, "b": {"300 K": [-428, -235, -82, null], "600 K": [-519, -323, -144, null], "900 K": [-575, -378, -191, null]}, "c": {"300 K": [-427, -234, -80, null], "600 K": [-517, -321, -142, null], "900 K": [-571, -373, -186, null]}}, "conductivity_over_relaxation_time_1e18_per_ohm_m_s": {"300 K": [0.047, 0.46, 4.5, null], "600 K": [0.045, 0.45, 4.4, null], "900 K": [0.044, 0.44, 4.3, null]}, "conductivity_over_relaxation_time_by_axis_1e18_per_ohm_m_s": {"a": {"300 K": [0.046, 0.46, 4.4, null], "600 K": [0.044, 0.44, 4.3, null], "900 K": [0.043, 0.42, 4.1, null]}, "b": {"300 K": [0.042, 0.42, 4.1, null], "600 K": [0.042, 0.41, 4.1, null], "900 K": [0.041, 0.41, 4.0, null]}, "c": {"300 K": [0.051, 0.51, 4.9, null], "600 K": [0.05, 0.49, 4.8, null], "900 K": [0.048, 0.48, 4.7, null]}}, "fermi_level_above_the_conduction_band_bottom_eV": {"300 K": [-0.06, 0.0, 0.12, null], "600 K": [-0.18, -0.06, 0.11, null], "900 K": [-0.32, -0.14, 0.07, null]}, "conductivity_mass_in_electron_masses": {"300 K": [0.61, 0.61, 0.63, null], "600 K": [0.62, 0.63, 0.64, null], "900 K": [0.64, 0.65, 0.66, null]}, "seebeck_mass_in_electron_masses": {"300 K": [0.6, 0.6, 0.61, null], "600 K": [0.6, 0.6, 0.61, null], "900 K": [0.61, 0.61, 0.62, null]}, "highest_power_factor_over_relaxation_time_1e10_W_per_m_K2_s": {"300 K": 3.2, "600 K": 8.9, "900 K": 16}, "doping_at_that_power_factor_per_cm3": {"300 K": 4e+19, "600 K": 1e+20, "900 K": 2e+20}, "seebeck_coefficient_at_that_power_factor_microvolt_per_K": {"300 K": -132, "600 K": -132, "900 K": -136}, "gap_of_these_bands_eV": 4.75}, "ground_state": {"method": "r²SCAN+rVV10", "program": "dft", "energy_above_hull_meV_per_atom": 35, "magnetic_order": "none"}, "notes_on_the_results": {"notes": ["The bands have a gap of 4.75 eV, against a gap of 4.75 eV without spin–orbit coupling.", "The sums count the calculated bands' states within 1.2 eV of the band edges, with BoltzTraP2's limit on the Fermi function's argument (fd._FD_XMAX) set to 60. For the second set, our script finds the mean squared velocity at each energy in bins of 0.005 meV, on up to eight randomly shifted k-meshes.", "BoltzTraP2 interpolated the bands from 594 k-points that symmetry leaves distinct, and misses further points near the edges by about 2 meV. The crystal's lattice planes lie up to 13.4 Å apart, so each k-point near a band edge was put on a line of 16 across the zone, at right angles to those planes. As a check, the sums were repeated with lines of half as many, and with a Fourier series that is smoother from one line to the next, each time with other random shifts. That changes the given tables of Seebeck coefficients and conductivities by 2% or less, with a coefficient's size taken as at least 86 μV/K and at most 500.", "A null Seebeck coefficient at one doping is where the Fermi level would lie over 0.5 eV beyond the gap, which wasn't calculated."]}, "run_times": {"this_property": ["r²SCAN single point (64 atoms, 24 k-points): 17 s on 4 vCPUs (AMD EPYC).", "r²SCAN single point (64 atoms, 80 k-points): 8 s on 16 vCPUs (AMD EPYC).", "r²SCAN single point with band energies, 2 runs (64 atoms, 24 k-points): 9 s (bands at 30 k-points) and 18 s (bands at 69 k-points) on 16 vCPUs (AMD EPYC).", "r²SCAN+SOC single point with band energies, 3 runs (64 atoms, 24 k-points): from 15 s (bands at 24 k-points) to 1.7 min (bands at 117 k-points) on 16 vCPUs, summing to 3.2 min.", "r²SCAN+SOC single point with band energies, 2 runs (64 atoms, 24 k-points): 3.9 min (bands at 215 k-points) and 6.7 min (bands at 216 k-points) on 16 vCPUs (Intel Xeon).", "BoltzTraP2, band interpolation and Boltzmann transport, 3 runs (64 atoms, 10 bands): from 19 s (319 irreducible k-points) to 30 s (594 irreducible k-points) on 4 vCPUs (AMD EPYC), summing to 77 s.", "Together these used 3.9 vCPU-hours."]}}